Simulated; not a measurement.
{"formula": "Ag3VO4", "space_group": "C2/c", "property": "the gap and the moments in HISS, a hybrid with two range separations", "method": {"name": "a middle-range hybrid, starting from the crystal as relaxed in r²SCAN", "program": "dft", "run_in": "HISS", "in_general": "HISS has exact exchange only at middle range (Lucero et al., 2012). Spin–orbit coupling and zero-point motion are left out. Allowing for those, in our tests it usually beat HSE06 in main-group semiconductors above 1.5 eV (tetrahedral ones mostly within 0.3), copper and silver halides, and wide-gap ionic crystals, though there it stays too narrow. Narrower gaps were too wide, and transition-metal oxides' by up to 3 eV. The DFT code gives the levels and the moments, and our own scripts find the band edges among them.", "caveats": ["The authors of HISS fitted its three parameters partly to the band gaps of a small set of solids, and this crystal may have been among them."]}, "notes": ["The DFT code calculated the crystal as relaxed in r²SCAN, with no atom moved, in HISS, which has exact exchange only at middle range, on PBE: at most 36%, where two electrons are 0.8 Å apart, and none where they meet or are far apart."], "values": {"band_gap_by_HISS_in_eV": 2.65, "excess_of_the_least_direct_gap_over_the_band_gap_by_HISS_in_eV": 0.43}, "structure": {"cell": {"a": 10.083, "b": 4.986, "c": 10.202, "beta": 115.64}, "sites": [["Ag", "4a", 0, 0, 0], ["Ag", "8f", 0.2378, 0.4528, 0.0945], ["V", "4e", 0, 0.5358, 0.25], ["O", "8f", 0.0931, 0.3329, 0.3979], ["O", "8f", 0.1207, 0.2653, 0.7127]], "relaxed_in": "r²SCAN", "starting_structure": "a measured one from the Crystallography Open Database"}, "notes_on_the_results": {"notes": ["Band gap (HISS): 2.65 eV, indirect, from a point near k = (0, 0.59, 0) to Γ. The least direct gap is 3.08 eV, at a point near k = (0, 0.3, 0). r²SCAN's own gap is 1.16 eV, from a point near k = (0, 0.59, 0) to a point near k = (0, 0.13, 0), and its least direct gap is 1.47 eV. Here k is in the reciprocal axes of the conventional cell."]}, "run_times": {"this_calculation": ["HISS single point with band energies (16 atoms, 64 k-points, bands at 6 k-points): 2.6 min on 16 vCPUs (AMD EPYC)."]}}